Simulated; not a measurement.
{"step": "TiCpCl3* → Ti(cyclo[CCHCHCHCH])Cl3* + H*", "covered_by": "Cl*, 12 in the cell, or 8.8 a nm²", "abbreviations": {"Cp": "cyclopentadienyl, C5H5"}, "face": "C54-TiSi₂(111)", "about": "Part of a network of reactions for the thermal atomic layer deposition of TiSi2 on itself. The slab was cut from the crystal at rev-vdW-DF2's lattice (a = 4.805, b = 8.267, c = 8.541 Å), and is 6.9 Å thick, with its lowest 42% of atoms held and Si outermost. In rev-vdW-DF2 it had the lowest surface energy of 26 endings of 9 low-index faces that aren't polar, each in its smallest cell, at chemical potentials midway between those of the film's equilibria with its two neighbouring solids. In rev-vdW-DF2's tests of this slab with Cl, CO and an adatom, a finer k-mesh than the energies' moved an energy of adsorption by up to 0.01 eV (1.1%), a wider cell (where the site was the same) by 0.006 eV (0.5%), and more held layers by 0.04 eV (3.5%), where the percentages are of those energies' mean size. The film is taken to be this form of the crystal, though it may grow in another, or be amorphous.", "method": "Plane-wave PAW DFT in our DFT code. rev-vdW-DF2 made the structures and vibrations, from starts that learned potentials proposed, and r²SCAN+rVV10, optB88-vdW and RPBE are single points on those structures. optB88-vdW is close kin to rev-vdW-DF2, so their agreement shows little. RPBE has no dispersion, so it binds large fragments too weakly, to the slab and to each other. A star marks what is adsorbed. Energies are electronic, with no zero-point energy unless they say so. PET-MAD ran with D3 dispersion. The slab is Ti24Si48, with its lowest 30 atoms held, in a cell of 1.36 nm² by 27.5 Å, with a dipole correction. Its k-mesh is 2×2 shifted for structures and 3×3 for energies, which are extrapolated from a Gaussian smearing of 0.2 eV. Each energy had a search for lower electronic states. rev-vdW-DF2's also tested for a magnet, and the other methods have spin only where it found one. In a bond or a structure the slab's atoms are marked (s) and the layer's (l), and z is from the slab's highest atom under the layer alone. Atoms count as bonded within 1.22 times the sum of their covalent radii plus 0.1 Å, and hollows of different stacking aren't told apart. Wavenumbers are with the slab held still, so by the reduced mass the stretch of a bond to one of its atoms is too low, by up to about half where that atom is much the lighter. The layer is held still too, so the stretch of a heavy atom's bond to one of its light atoms can be several times too low. The layer's copies are spectators, and whatever the equation names is added to them. Every structure has that same count, which stay whole on the slab but are arranged anew, and its energy is taken against the layer alone, as its own search arranged it, which needn't be the lowest way. What is added can squeeze the spectators into the rest of a small cell, which can cost more than on a wide face at this coverage. Only a metal atom that is added, bare or in a complex, may bond to spectators, and not if one of its ligands is their like. Any other bond to one counts as another species, and so as another step. Whether such a layer would form, or last at a process's temperature, isn't tested here. Each reactant and product is at its lowest found, in a cell of its own with the whole layer. But TiCpCl3* was sought by landing the free molecule, so a lower form may lie behind a barrier. A path may pass through such a form, and the values still count from the given one.", "the_layer_alone_in_rev-vdW-DF2": {"copies_by_their_bonds": {"Cl to 1 Si and 1 Ti": 5, "Cl to 1 Si": 5, "Cl to 1 Si and 2 Ti": 2}, "it_rebuilds_the_face": "It moves atoms of the slab by up to about 1.8 Å."}, "search": "The learned potential PET-MAD began 18 scans and 40 guesses with the bonds half made, tried tops in 112 further arrangements of the spectators, and refined the lowest. DFT tried 3 of its lowest paths, and a lower one may exist. Moves between sites, of the spectators too, are taken to be faster than the step.", "known_errors": ["Against 15 barriers of small molecules on Ru, Rh, Ir and NiAl, derived from measurements (three are those of functionals that match molecular beams, one of them RPBE), the mean absolute error was 0.41 eV (46% of the mean size) in rev-vdW-DF2, 0.50 (55%) in r²SCAN+rVV10, 0.35 (39%) in optB88-vdW and 0.16 (18%) in RPBE. On average rev-vdW-DF2 put the 7 from the gas 0.56 eV (77%) too low, the 5 splittings on the surface 0.29 eV (31%) too low and the 3 recombinations 0.28 eV (22%) too high. In rev-vdW-DF2, 29 differences between them of over 0.2 eV (0.87 on average) were 58% off, and 86% had the right sign. So rev-vdW-DF2 missed our pass mark (0.2 eV and 25%, with differences under 50% off and 85% right in sign). RPBE met it. Trends between faces are barely tested. No measured case had a halogen, a precursor or a large ligand, or was on Mo or a silicide.", "In all 26 whole reactions that were checked against tabulated enthalpies (of metal halides, carbonyls and RuO₄), all four methods put the way from the gaseous precursor to the film too far uphill, by a mean 1.6 to 1.9 eV a molecule (47% to 57% of the mean size). Their spread doesn't show this error, and how it's shared among the steps is unknown.", "That check is of clean faces. Among spectators only two values were checked, water's binding among O on Ru and CO's barrier to burning among O on Rh (with 0.44 of a layer, against the measured 0.5), and the mean absolute error was 0.18 eV (20% of the mean size) in rev-vdW-DF2, 0.33 (37%) in r²SCAN+rVV10, 0.18 (21%) in optB88-vdW and 0.27 (30%) in RPBE. These are too few for a pass.", "A lower arrangement may exist. A fragment that is no step's reactant has seldom had such a start.", "Of 161 random states and tops on covered faces, a search twice as long from another seed found one lower by over 0.1 eV for 29 (18%), by 1.12 eV at most, and only a higher one for 25. It found one for 1 of the 2 that had none.", "In 14 random cases with no spin in the narrower cells, VASP's r²SCAN+rVV10 gave the saddles' heights over their two ends within 0.008 eV of this program's on average (1.0% of their mean size), and 0.04 eV at worst."], "outcome": "The top is a saddle that was converged on DFT's forces, with a negative curvature along its mode. DFT relaxations from its two sides gave the structures before and after it. Those could stop at 0.05 eV/Å, so either may be a shelf and no true minimum.", "top_above_the_reactants_eV": {"clean": {"rev-vdW-DF2": 0.96, "r²SCAN+rVV10": 1.02, "optB88-vdW": 1.05, "RPBE": 1.36}}, "top_above_the_free_molecule_eV": {"clean": {"rev-vdW-DF2": 0.36, "r²SCAN+rVV10": 0.43, "optB88-vdW": 0.33, "RPBE": 1.73}}, "rates": {"about": "By transition-state theory, at kT/h over the highest in free energy of the top and the two sides, with no tunnelling, diffusion or count of equivalent paths. Where two fragments meet, a constant is per site, and is to be multiplied by both coverages. The adsorbate's atoms vibrate harmonically on a rigid slab, with imaginary modes and those under 50 cm⁻¹ raised to that, which understates the entropy of what is loosely bound. They leave out the layer's own vibrations and the entropy of its arrangements. The products apart have no energy here, so no rise to them is counted.", "°C": [200, 300, 400]}, "in_rev-vdW-DF2": {"apart": {"TiCpCl3*": "it lies clear of the slab"}, "along_the_path": {"before": {"eV_against_the_top_on_the_structures_mesh": -1.44, "parting_C6–H7_Å": 1.09, "bonded": "it lies clear of the slab"}, "top": {"eV_against_the_top_on_the_structures_mesh": 0.0, "parting_C6–H7_Å": 1.63, "bonded": "C to 1 Si and 1 Ti; H to 1 Si and 1 Ti"}, "after": {"eV_against_the_top_on_the_structures_mesh": -1.23, "parting_C6–H7_Å": 3.43, "bonded": "C to 1 Si; H to 1 Si and 1 Ti"}}, "at_the_top": {"bonds_to_the_slab_Å": {"C6–Si(s)": [2.11], "C6–Ti(s)": [2.47], "H7–Si(s)": [1.82], "H7–Ti(s)": [1.85]}, "own_bonds_Å": {"Ti1–C2": 2.31, "Ti1–C4": 2.47, "C2–C4": 1.41, "C4–C6": 1.44, "Ti1–C8": 2.47, "C6–C8": 1.47, "Ti1–C10": 2.32, "C2–C10": 1.42, "C8–C10": 1.42, "Ti1–Cl12": 2.21, "Ti1–Cl13": 2.21, "Ti1–Cl14": 2.21}, "bader_charge_e": -0.67, "bader_charges_e": {"Ti1": 1.84, "C2": -0.13, "C4": -0.11, "C6": -0.57, "C8": -0.19, "C10": -0.14, "Cl12": -0.49, "Cl13": -0.51, "Cl14": -0.51}, "work_function_eV": {"the_layer_alone": 5.43, "with_it": 5.55}, "wavenumbers_cm-1": "900i 26 50 50 61 69 98 122 125 149 166 171 207 270 303 339 424 436 446 567 585 712 791 803 814 826 861 898 971 1038 1051 1091 1149 1259 1329 1389 1396 1502 3132 3145 3158 3172", "to_the_nearest_spectators_Å": ["H9–Cl(l) 2.42", "H5–Cl(l) 2.54", "C2–Cl(l) 3.09"]}}, "notes": ["In RPBE the reactant lies above the free molecule at this structure, so barriers and rates from that state mean little there."], "notes_on_the_results": {"doubts": ["TiCpCl3*, with the layer, moves an atom of the slab by about 1.9 Å, so it doesn't simply lie on the face as that was cut.", "The top, with the layer, moves an atom of the slab by about 2.0 Å, so it doesn't simply lie on the face as that was cut."]}, "run_times": ["a search for a fragment's layers with the learned potential PET-MAD (96 atoms): 2,036 s on 16 vCPUs (AMD EPYC).", "anneals by molecular dynamics, and relaxations with a learned potential, and not DFT (84 atoms): 110 s on one shared H100.", "relaxations with a learned potential, and not DFT (84 atoms): 1 s on one shared H100.", "rev-vdW-DF2 relaxation of a slab in our DFT code, 5 runs (84 atoms): 70 to 115 s each on 16 vCPUs (AMD EPYC, Intel Xeon).", "rev-vdW-DF2 single point on a slab in our DFT code, with a search for lower electronic states, 4 runs (84 to 98 atoms): 32 to 357 s each on 16 vCPUs (AMD EPYC).", "a search for a fragment's poses with the learned potential PET-MAD (86 atoms): 881 s on 16 vCPUs (AMD EPYC).", "a search for a step's saddles with the learned potential PET-MAD, 2 runs (86 to 98 atoms): 2,358 to 3,359 s each on 16 vCPUs (AMD EPYC).", "a search for a fragment's poses among spectators with the learned potential PET-MAD (98 atoms): 827 s on 16 vCPUs (AMD EPYC).", "rev-vdW-DF2 search for a saddle and its ends in our DFT code, with the learned potential PET-MAD choosing the steps, 2 runs (98 atoms): 806 to 1,090 s each on 16 vCPUs (AMD EPYC).", "r²SCAN+rVV10 single point on a slab in our DFT code, with a search for lower electronic states, 2 runs (84 to 98 atoms): 198 to 217 s each on 16 vCPUs (AMD EPYC).", "optB88-vdW single point on a slab in our DFT code, with a search for lower electronic states, 2 runs (84 to 98 atoms): 69 to 91 s each on 16 vCPUs (AMD EPYC).", "RPBE single point on a slab in our DFT code, with a search for lower electronic states, 2 runs (84 to 98 atoms): 43 to 57 s each on 16 vCPUs (AMD EPYC).", "rev-vdW-DF2 force constants of an adsorbate by finite differences in our DFT code, 3 runs (98 atoms): 472 to 592 s each on 16 vCPUs (AMD EPYC)."]}